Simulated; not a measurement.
{"formula": "NiFeS4", "space_group": "P2_1/c", "property": "altermagnetism and spin splitting", "method": {"name": "r²SCAN", "program": "dft", "known_error": "Its classing of a given order agreed with a second analysis for all 137 antiferromagnets in our tests, and r²SCAN overstated the largest splitting by 40% in the one metal that we set against photoemission (Yang et al., arXiv:2405.12575)."}, "notes": ["In the calculated order, spins are opposed in all of the Ni–Ni pairs at 3.91 Å and in none at 5.53 Å. The real crystal's pattern can be another.", "A mean splitting is over a k-mesh with points where symmetry allows no splitting, which in our tests made it typically 5% too low, and can hide most of a small one.", "The remaining notes are on the crystal's structure and ground state.", "r²SCAN's large moments can open a gap in a chalcogenide or pnictide of Fe, Co or Ni that is really a metal, as FeSe is, though a real gap may also be over twice as wide.", "r²SCAN can choose the wrong magnetic order, or give one to a crystal that really has none."], "structure": {"cell": {"a": 5.556, "b": 5.537, "c": 5.532, "beta": 89.83}, "sites": [["Ni", "2a", 0, 0, 0], ["Fe", "2d", 0.5, 0, 0.5], ["S", "4e", 0.1187, 0.1037, 0.6039], ["S", "4e", 0.4001, 0.6173, 0.6176]], "relaxed_in": "r²SCAN", "starting_structure": "a calculated one from the Materials Project"}, "values": {"is_altermagnet": true, "largest_spin_moment_within_a_sphere_μB": 1.23, "wave_type": "d", "mean_splitting_in_the_top_1_eV_of_filled_states_eV": 0.056, "mean_splitting_in_the_bottom_1_eV_of_empty_states_eV": 0.047, "largest_splitting_in_those_filled_states_eV": 0.332, "is_clearly_below_other_sorts_of_order": true, "best_other_order_less_best_altermagnet_meV_per_magnetic_atom": 33}, "ground_state": {"method": "r²SCAN", "program": "dft", "energy_above_hull_meV_per_atom": 14, "magnetic_order": "antiferromagnetic"}, "notes_on_the_results": {"notes": ["It is an altermagnet, of d-wave type. No translation or inversion takes one spin's atoms to the other's, but a twofold screw rotation does. So the two spins' bands are split, with a sign that changes across two surfaces through Γ. Of the orders that were searched, the best that isn't an altermagnet lies 33 meV per Ni higher. That compares the best order of each sort on the structure and k-points of the search's rougher runs, and so leaves out what each gains by relaxing. An order that alternates from cell to cell is no altermagnet. For each of the 7 distinct ways to double the cell, the one that is most like this order was also run, with no atom moved from this order's own relaxed structure. The lowest of those, which alternates across the (001) planes, lies 33 meV per Ni higher. The energy that is given for the best other order counts the lowest of the doubled cells too.", "The splittings leave out spin–orbit coupling, and are between each band and the same band of the other spin at its k-point. The largest splitting found in the top 1 eV of the filled states is 0.33 eV, between −0.93 and −0.59 eV from the valence top, at a point near k = (0.38, 0.25, 0.2). Bands are paired in order of energy, which understates a splitting where they cross. Here k is in the reciprocal axes of the conventional cell."]}, "run_times": {"this_property": ["r²SCAN single point, 8 runs (spin-polarised): from 15 s (12 atoms, 128 k-points) to 29 s (24 atoms, 64 k-points) on 16 vCPUs (AMD EPYC), summing to 2.9 min."]}}